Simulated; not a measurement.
{"formula": "C4H4N2NiO10V4", "space_group": "Cmcm", "property": "refractive index and optical absorption", "method": {"name": "r²SCAN+rVV10 by independent particles, moved to HSE06's gap, without excitons, local fields, phonons or spin–orbit coupling", "program": "dft", "known_error": "We have no test on magnets, and in our tests on 54 other crystals with direct gaps over 1.2 eV, it missed the refractive index measured below the gap by 3% on average."}, "notes": ["In a magnet one shift for all transitions is crude, and those within an ion's own shell, which colour many such crystals, are missing.", "HSE06 can hold up moments and open a false gap in a compound that is really a metal, as many with one d electron or a mixed valence are.", "The onsets share the error of HSE06's gap. In our tests on 44 magnetic insulators of 3d metals, HSE06 missed the measured gap, mostly an edge of absorption, by 0.7 eV on average, and was usually too wide.", "Coordinates of k are in the reciprocal axes of the conventional cell.", "The remaining notes are on the crystal's structure and ground state.", "Without a U, the gap in r²SCAN+rVV10 of a compound with moments on an open d shell can be several times too narrow.", "r²SCAN+rVV10 can choose the wrong magnetic order, or give one to a crystal that really has none."], "values": {"refractive_index_at_long_wavelengths": 2.36, "electronic_permittivity": 5.68, "refractive_index_at_589_nm": 2.51, "refractive_index_at_589_nm_by_polarisation": {"along a": 2.3, "along b": 2.32, "along c": 2.92}, "birefringence_at_long_wavelengths": 0.673, "birefringence_at_589_nm": 0.621, "abbe_number": null, "onset_of_direct_absorption_at_1_per_μm_eV": 1.66, "onset_above_band_gap_eV": 0.04, "onset_of_direct_absorption_at_10_per_μm_eV": 1.69, "direct_absorption_at_589_nm_per_μm": 24, "efficiency_of_an_ideal_solar_cell_0.5_μm_thick_by_direct_absorption_percent": 28.8}, "structure": {"cell": {"a": 14.051, "b": 6.81, "c": 11.488}, "sites": [["Ni", "4c", 0, 0.1926, 0.25], ["V", "16h", 0.2102, 0.1378, 0.1052], ["C", "8f", 0, 0.2062, 0.6503], ["C", "8f", 0, 0.4093, 0.651], ["O", "8g", 0.245, 0.6154, 0.25], ["O", "16h", 0.0981, 0.1928, 0.1242], ["O", "16h", 0.2208, 0.1322, 0.5693], ["N", "4c", 0, 0.4901, 0.25], ["N", "4c", 0, 0.8942, 0.25], ["H", "8f", 0, 0.1246, 0.5695], ["H", "8f", 0, 0.4957, 0.5727]], "relaxed_in": "r²SCAN+rVV10", "starting_structure": "a measured one from the Crystallography Open Database"}, "ground_state": {"method": "r²SCAN+rVV10", "program": "dft", "energy_above_hull_meV_per_atom": 118, "magnetic_order": "ferromagnetic"}, "notes_on_the_results": {"notes": ["Every transition is moved up by 0.77 eV, which makes the least direct gap 1.66 eV, as in HSE06. The band gap in HSE06 is 1.63 eV, and without phonons nothing is absorbed between the two.", "The transition across r²SCAN+rVV10's least direct gap, at a point near k = (0, 0.21, 0), is weak: its Kane energy 2|p|²/m is 0.18 eV, as a mean over polarisations (0.00 along a, 0.00 along b and 0.53 along c). The first transition at that point whose mean Kane energy is 1 eV or more lies 2.98 eV higher. But absorption is strong just above that gap, so the transition across the least direct gap doesn't describe the edge.", "Some polarisation reaches 1 per μm at 1.66 eV, and at 2.14 eV all of them do, a spread of 0.47 eV. By axis, it is first reached at 2.13 eV along a, 2.14 eV along b and 1.66 eV along c.", "Up to 9 eV, the mean ε₂, smoothed by 0.1 eV, has peaks of 6.4 at 1.8 eV, 5.4 at 6.2 eV and 4.2 at 7.6 eV.", "Light of 589 nm lies above the direct gap, so the index there is the real part of a complex one, which we haven't tested and which can change fast with the wavelength. The mean index doesn't rise from 656 nm to 486, where it is 2.68 and 1.85, so it has no Abbe number.", "The mean indices, the absorption, its onsets and the efficiency are from n and k averaged over the three principal polarisations, whose permittivities are the eigenvalues of the complex tensor. The electronic permittivity is the mean of those eigenvalues in the static limit, and so needn't be the mean index squared. At 589 nm the three polarisations have indices of 2.30, 2.32 and 2.92, and coefficients 4πk/λ of 0.62, 0.83 and 72 per μm. Where the polarisations differ much, a real film or powder can be far from their mean, depending on its grains' size and orientation. Strong transitions at lower photon energies push at least one polarisation's ε₁ near or below zero there. Local fields and those transitions' lifetimes would move and weaken that resonance, so the values at this wavelength are only rough.", "Sunlight (AM1.5G) offers 24.7 mA/cm² above the band gap of 1.63 eV, of which a film 500 nm thick on a mirror, with no reflection at its front, absorbs 23.6. With only the radiative loss of a perfect absorber with that gap, a film's efficiency would be 28.8%."]}, "run_times": {"this_property": ["HSE06 single point with band energies (50 atoms, 18 k-points, bands at 7 k-points, spin-polarised): 2.1 min on 32 vCPUs (Intel Xeon).", "r²SCAN+rVV10 single point with independent-particle optics (50 atoms, 96 k-points, 342 bands, k·p interpolation between the k-points, spin-polarised): 2.6 min on 16 vCPUs (AMD EPYC).", "r²SCAN+rVV10 single point with independent-particle optics (50 atoms, 96 k-points, 1 k-point for the optics, 111 empty bands, spin-polarised): 2.3 min on 16 vCPUs (AMD EPYC).", "Together these used 2.4 vCPU-hours."]}}